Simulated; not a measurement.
{"formula": "K2RuONI5", "space_group": "Pnma", "property": "relaxed structure and formation energy", "method": {"name": "r²SCAN+rVV10", "program": "our DFT code"}, "notes": ["A learned potential took the relaxation's first steps, and DFT finished it. No distortion of lower symmetry was looked for, except any that an order of spins or orbitals brings, so the crystal may be unstable against one.", "The values with spin–orbit coupling rest on a further run, with no atom moved. All the others leave it out. In our tests on six compounds, our DFT code and VASP differed by 0.01 eV per atom on average in the coupling's effect on the formation energy.", "The hull is built from a list of measured and predicted phases of these elements, in the same method. Most of those were relaxed by a learned potential and then loosely by DFT, which in a few left the potential's cell as it was.", "In our tests the cohesive energies of 22 transition metals missed by 0.4 eV per atom on average, and a compound carries its elements' errors in proportion.", "A label such as I1 counts that element's sites, in the structure's order.", "Our list of phases has no other structure of this formula, so none was compared.", "The gap of a halide in r²SCAN+rVV10 is typically 25 to 35% too narrow, by our tests.", "With spin–orbit coupling a gap in r²SCAN+rVV10 is usually too narrow, so it needn't be nearer the real one than the gap without."], "caution": "Some of these results are doubtful; see the notes after them.", "values": {"formation_energy_eV_per_atom": -0.843, "energy_above_hull_meV_per_atom": 59, "cohesive_energy_eV_per_atom": 3.19, "band_gap_eV": 1.56, "gap_is_direct": false, "least_direct_gap_eV": 1.57, "density_g_per_cm3": 4.3, "volume_Å3_per_atom": 32.6, "magnetic_order": "none", "formation_energy_with_spin_orbit_eV_per_atom": -0.833, "band_gap_with_spin_orbit_eV": 1.45, "least_direct_gap_with_spin_orbit_eV": 1.45, "dimensions_of_bonding": 3, "is_polar": false, "nearest_neighbours_Å": {"O–N": 1.15, "Ru–N": 1.72, "Ru–I": 2.73, "K–I": 3.63}, "neighbours": {"K": "10 I at 3.63 to 4.15 Å", "Ru": "1 N at 1.72 Å and 5 I (2 at 2.73, 2 at 2.74 and 1 at 2.75 Å) [RuNI₅ octahedron, uneven bonds, angles 86 to 96°]", "O": "1 N at 1.15 Å", "N": "1 O at 1.15 Å and 1 Ru at 1.72 Å (O–N–Ru 173°)", "I1, I2, I3 and I4": "1 Ru at 2.73 to 2.75 Å and 4 K at 3.63 to 4.15 Å"}, "shortest_distances_of_other_pairs_Å": {"Ru–O": 2.86, "K–O": 4.38, "K–N": 4.44}, "lowest_mixture_of_other_formulas": [{"formula": "KI3", "space_group": "Pnma", "share_of_atoms": 0.3, "formation_energy_eV_per_atom": -0.867, "structure_is_by_analogy": true}, {"formula": "KI", "space_group": "Fm-3m", "share_of_atoms": 0.25, "formation_energy_eV_per_atom": -1.693, "structure_is_from": "the Materials Project"}, {"formula": "RuI3", "space_group": "R-3", "share_of_atoms": 0.2, "formation_energy_eV_per_atom": -0.144, "structure_is_from": "Alexandria"}, {"formula": "RuO2", "space_group": "P4_2/mnm", "share_of_atoms": 0.15, "formation_energy_eV_per_atom": -1.236, "structure_is_from": "the Materials Project"}, {"formula": "N2", "space_group": "P4_2/mnm", "share_of_atoms": 0.1, "formation_energy_eV_per_atom": -0.047, "structure_is_from": "the Materials Project"}], "energy_above_that_mixture_meV_per_atom": 59}, "structure": {"cell": {"a": 14.663, "b": 11.529, "c": 7.714}, "sites": [["K", "8d", 0.1415, 0.0006, 0.1537], ["Ru", "4c", 0.1081, 0.25, 0.6816], ["O", "4c", 0.4673, 0.25, 0.0757], ["N", "4c", 0.0195, 0.25, 0.535], ["I", "4c", 0.0017, 0.25, 0.9735], ["I", "4c", 0.2218, 0.25, 0.4001], ["I", "4c", 0.261, 0.25, 0.8877], ["I", "8d", 0.1104, 0.0129, 0.6879]], "relaxed_in": "r²SCAN+rVV10", "before_relaxation": {"source": "a calculated one from the Materials Project", "space_group": "Pnma", "cell": {"a": 15.335, "b": 11.787, "c": 7.953}, "sites": [["K", "8d", 0.143, 0.0006, 0.1565], ["Ru", "4c", 0.1092, 0.25, 0.6843], ["O", "4c", 0.4683, 0.25, 0.0609], ["N", "4c", 0.0227, 0.25, 0.5425], ["I", "4c", 0.0035, 0.25, 0.9658], ["I", "4c", 0.2216, 0.25, 0.4131], ["I", "4c", 0.2534, 0.25, 0.8913], ["I", "8d", 0.1125, 0.0163, 0.6921]]}}, "notes_on_the_results": {"notes": ["The formation energy is relative to bcc K, hcp Ru, O₂ molecules, N₂ molecules and solid I₂.", "The relaxed crystal is itself among the listed phases, one from the Materials Project, and the Materials Project or the COD lists a sample in its space group.", "No moments survive from a start with parallel spins.", "The band gap is indirect, from a point near k = (0.39, 0, 0) to a point near k = (0, 0, 0.24). At their nearest, the two edges' k-points lie 0.26 Å⁻¹ apart. The least direct gap lies at a point near k = (0, 0, 0.22). Here k is in the reciprocal axes of the conventional cell.", "Its band edges weren't searched for again with spin–orbit coupling, so its gap with that may be too wide."], "on_the_method": {"known_error": "On compounds with a large volume per atom in our tests, it missed measured formation enthalpies by 0.06 eV per atom and volumes by 1.7% on average. Its competing phases and elements may have used any of our builds. Put on one zero, their energies agreed within 0.13 meV per atom in nine of ten, but about one magnetic run in fifty ended in another state."}}, "run_times": {"relaxation_and_ground_state": ["The learned potential PET-MAD, first guess at the structure, which DFT may not use (40 atoms): 18 s on 4 vCPUs (Intel Xeon).", "Our DFT code, r²SCAN+rVV10 single point, 2 runs (40 atoms): 34 s (36 k-points) and 54 s (12 k-points, spin-polarised) on 16 vCPUs (Intel Xeon).", "Our DFT code, r²SCAN+rVV10 single point (40 atoms, 8 k-points): 55 s on 4 vCPUs (AMD EPYC).", "Our DFT code, r²SCAN+rVV10 relaxation (40 atoms, 12 k-points, 6 steps): 29 s on 16 vCPUs (AMD EPYC).", "Our DFT code, r²SCAN+rVV10 single point with band energies, 4 runs (40 atoms, 12 k-points): from 26 s (bands at 31 k-points) to 79 s (bands at 16 k-points) on 16 vCPUs, summing to 3.2 min.", "Our DFT code, r²SCAN+rVV10+SOC single point with band energies (40 atoms, 8 k-points, bands at 16 k-points): 80 s on 16 vCPUs (AMD EPYC).", "Together these used 1.8 vCPU-hours."]}}